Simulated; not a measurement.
{"formula": "MgZnTe2", "space_group": "I-42d", "property": "point defect", "of": {"defect": "Zn on Mg's site"}, "method": {"name": "r²SCAN+rVV10 supercell at one k-point, searched from several starting structures in PBEsol, corrected for its size, and set against HSE06's band edges", "program": "VASP 6.6.1, with our DFT code for the band edges and the permittivity, and pydefect 0.10.1 for the correction", "known_error": "This sort of defect wasn't checked systematically, but donors' levels deeper than 0.1 eV were 0.4 eV from measured ones on average, and anion vacancies' 0.6 eV; formation energies were 0.5 eV off for Schottky and Frenkel pairs, nearly all in halides, and a like calculation of neutral oxygen vacancies was 0.8 eV off."}, "notes": ["Charges from +2 to −2 were calculated, in a supercell of 48 atoms whose images lie 11.7 Å apart. There, at one mean-value k-point, away from Γ, VASP relaxed 16 defect structures with PBEsol, and then, with r²SCAN+rVV10, the best at each charge that the defect held. A relaxation stops, often at its first step in the second functional, once it is predicted to gain under 4 meV more in the first or 8 meV in the second, and that gain is counted. One that runs out of steps may have up to 50 meV left. The size correction (after Kumagai and Oba) uses a static permittivity of 8.6 to 8.7 by axis.", "The remaining notes are on the crystal's structure and ground state.", "The gap in r²SCAN+rVV10 is typically 20 to 30% too narrow, by our tests.", "With spin–orbit coupling a gap in r²SCAN+rVV10 is usually too narrow, so it needn't be nearer the real one than the gap without."], "caution": "Some of these results are doubtful; see the notes after them.", "values": {"host_band_gap_eV": 2.79, "stable_charges": [0], "transition_levels": [], "formation_energy_with_fermi_level_at_valence_band_top_eV": {"0": 0.03, "-1": 3.46, "-2": 6.2}, "formation_energy_with_fermi_level_in_mid_gap_eV": 0.03, "growth_for_these_energies": {"favours_the_defect": "most", "chemical_potentials_from_elements_at_0_K_eV": {"Zn": 0.0, "Mg": -0.99}, "in_equilibrium_with": ["the phases into which the crystal would decompose, in its place", "solid MgTe from the Materials Project", "solid ZnTe from the Materials Project"]}}, "structure": {"cell": {"a": 6.289, "c": 12.42}, "sites": [["Mg", "4a", 0, 0, 0], ["Zn", "4b", 0, 0, 0.5], ["Te", "8d", 0.2686, 0.25, 0.125]], "relaxed_in": "r²SCAN+rVV10", "starting_structure": "a calculated one from the Alexandria database"}, "ground_state": {"method": "r²SCAN+rVV10", "program": "our DFT code", "energy_above_hull_meV_per_atom": 16, "magnetic_order": "none"}, "notes_on_the_results": {"notes": ["Aligned by the mean electrostatic potential, HSE06's valence-band top lies 0.27 eV below r²SCAN+rVV10's, and its conduction-band bottom 0.09 eV above r²SCAN+rVV10's, whose gap is 2.43 eV with the supercell's settings. These values leave out spin–orbit coupling, which narrows the ground state's gap by 0.26 eV. Unless it is said below, a deep level stays put while those edges move, so its depth changes by that edge's shift.", "The defect is neutral at every Fermi level, with no level in the gap. No negative state was found to be stable in the gap (though the crossing (0/−2) lies only 0.29 eV inside the conduction band).", "At a charge of 0, it has 4 Te at 2.66 Å, where Mg had 4 Te at 2.78 Å.", "At a charge of −2 it or the atoms near it can rearrange, but the best such structure that was found misses being stable by 0.58 eV where it comes nearest: it has 1 Mg at 2.69 Å, 3 Te at 2.81 to 2.99 Å and 2 Zn at 2.87 to 2.92 Å, where Mg had 4 Te at 2.78 Å (of which 1 Te is now 4.58 Å away), and lies 2.1 Å off the site.", "These energies put the crystal 16 meV per atom above its competing phases of other formulas, which is within the functional's error, so it is taken as level with them, which narrows the chemical potentials' range or fixes them.", "At a charge of −1, where it isn't stable, the last carriers may be the band's own, which only so small a cell holds near the defect. An electron that might trap itself beside it wasn't sought. Only the nearest neighbours are listed, so longer bonds may be left out. HSE06 often makes so wide a gap too narrow, by a few tenths of an eV or, in the widest, by over 2 eV, so levels may lie further from one edge or both than is given, and one just inside the true gap may be missed. The edges' error also passes into the formation energies of charged states, and of those with a shallow or localised carrier."]}, "run_times": {"this_property": ["Our DFT code, r²SCAN single point, 2 runs (8 atoms): 8 s (36 k-points) and 10 s (147 k-points) on 4 vCPUs (AMD EPYC).", "Our DFT code, r²SCAN single point with band energies, 3 runs (8 atoms): from 8 s (36 k-points, bands at 3 k-points) to 14 s (36 k-points, bands at 39 k-points) on 4 vCPUs (AMD EPYC), summing to 34 s.", "Our DFT code, HSE06 single point with band energies (8 atoms, 75 k-points, bands at 3 k-points): 77 s on 16 vCPUs (AMD EPYC).", "Our DFT code, r²SCAN DFPT Γ-point phonons, permittivity and Born charges with their ground state (8 atoms, 75 k-points, further k-points of its own for the field's response): 46 s on 16 vCPUs (AMD EPYC).", "pydefect, finite-size charge corrections, 14 runs: 2 to 3 s each on 4 vCPUs (Intel Xeon), summing to 31 s.", "Its runs, timed or not, include those on the perfect crystal, and any on an element, but not those behind its hull of competing phases."]}}